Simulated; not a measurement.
{"material": "Hf0.5Zr0.5O2 with Ge on 6.25% of the cation sites and Ti on 6.25% of the cation sites, stress-free", "wanted": "its permittivity, stiffness and piezoelectric constants", "series": ["Hf0.5Zr0.5O2 with 2 Ge on cation sites and 2 X on cation sites, in a cell of 32 formula units, stress-free: the element X changes", "Hf0.5Zr0.5O2 with n Ge on cation sites and n Ti on cation sites, in a cell of 32 formula units, stress-free: the number n changes", "Fluorite oxides with 2 Ge on cation sites and 2 Ti on cation sites, in a cell of 32 formula units, stress-free: the host changes"], "method": "Plane-wave PAW DFT in our DFT code, at 0 K, in a neutral periodic cell of 32 formula units, Hf14Zr14Ge2Ti2O64, with a smooth cutoff centred at 570 eV (510 in HSE06). Structures were searched with the learned potential PET-MAD, and relaxed on the forces of r²SCAN+rVV10. The cations are in one fixed quasi-random arrangement. The search for the tetragonal phase leans against forms in which Hf and Zr lose their eighth bond, so such a form can lie lower. The cell's edges are relaxed and its angles held, but for the monoclinic one. Values in r²SCAN, PBEsol, LDA and HSE06 are each relaxed again in that functional, on its own lattice. Gaps are between the last filled and the first empty level on four k-points that include Γ, after a search for lower electronic states. Optical permittivities and Born charges are by perturbation theory, on k-points that our DFT code refines. The ions' harmonic response, the stiffness and the Berry phases are by finite differences on the k-point (¼, ¼, ¼), and in HSE06 on those four points.", "definitions": "Permittivities are relative and at fixed strain, stiffnesses are at fixed field, and piezoelectric constants are the proper ones. All are those of one domain, with no part from moving walls, hopping defects or a change of phase. Axes 1, 2 and 3 are x, y and z, which lie along or near each cell's a, b and c. In the polar phase a is the long axis, and c points along the polarisation as counted from the fluorite structure. The tetragonal phase has a cell like the fluorite's, and its fourfold axis is that of its largest shift, which is usually a. d33f is along c, with the plane across it clamped. A mean is a third of the trace. The effective polar frequency is that at which one vibration with all the Born charges' strength would give the ions' part of the permittivity. The shifts are means along axis 3, for a field or a strain along it, and linearity is tested only there. Coordinations are Hoppe's effective ones.", "known_errors": ["Mean errors of r²SCAN+rVV10 against measurements at room temperature, with marks that were set beforehand: monoclinic and polar fluorites' static permittivity, 17% on 4 values (mark 25%); bulk yttria-stabilised zirconia's static permittivity, 21% on 4 values (mark 20%) and 44% on 1 change with doping, which misses; doped tetragonal and cubic films' static permittivity, 41% on 6 values (mark 25%), which misses; yttria-stabilised zirconia's optical permittivity, 9% on 1 value (mark 10%).", "For HfO2 and its alloys alone, the sizes were off by these amounts: static permittivity −31 to +145% (8 values).", "For ZrO2 and its alloys alone, the sizes were off by these amounts: static permittivity −11 to +27% (6 values); optical permittivity +9% (1 value).", "Laboratories differ by up to about half on these permittivities. Stiffnesses, piezoelectric constants, strained films and uncompensated vacancies weren't checked against measurements.", "Against denser k-meshes, in one or two doped cells, the semilocal permittivities, stiffnesses and e33 moved by 0.2% at most, and the shears' e by under 2%, but the one k-point splits tetragonal HfO2's two equal principal values by up to 6%.", "In 16 polar cells VASP, along our DFT code's patterns of shifts, differed on average by 2.9% in the ions' part of ε33, 3.7% in e33 and 0.6% in C33.", "In 3 doped hafnias, the standard deviation between two or three quasi-random arrangements was 0 to 2% in the monoclinic phase's mean static permittivity, 1 to 5% in the polar one's, 18 to 39% in the tetragonal one's and 7 to 43% in e33.", "In 5 doped zirconias, the standard deviation between two or three quasi-random arrangements was 0 to 1% in the monoclinic phase's mean static permittivity, 1 to 10% in the polar one's, 2 to 7% in the tetragonal one's and 3 to 32% in e33."], "doubts": ["Some of these results are doubtful; see the notes after them."], "phases": {"polar orthorhombic (Pca2₁)": {"mean_static_permittivity": {"r²SCAN+rVV10": 27.9, "r²SCAN": 32.7, "PBEsol": 28.8, "LDA": 26.4, "HSE06": 29.5}, "static_permittivity_11_22_33": {"r²SCAN+rVV10": [20.8, 31.2, 31.8], "r²SCAN": [21.3, 35.2, 41.4], "PBEsol": [22.2, 32.5, 31.6], "LDA": [20.9, 29.2, 29.2], "HSE06": [19.9, 31.5, 37.1]}, "mean_optical_permittivity": {"r²SCAN+rVV10": 4.96, "r²SCAN": 4.91, "PBEsol": 5.42, "LDA": 5.43, "HSE06": 4.53}, "e33_C_per_m2": {"r²SCAN+rVV10": -2.22, "r²SCAN": -3.45, "PBEsol": -1.98, "LDA": -2.15, "HSE06": -3.11}, "e31_C_per_m2": {"r²SCAN+rVV10": -3.38, "r²SCAN": -5.23, "PBEsol": -3.02, "LDA": -2.51, "HSE06": -3.95}, "e32_C_per_m2": {"r²SCAN+rVV10": -2.34, "r²SCAN": -3.1, "PBEsol": -2.16, "LDA": -2.15, "HSE06": -1.59}, "e15_C_per_m2": {"r²SCAN+rVV10": -0.48, "r²SCAN": -0.63, "PBEsol": -0.46, "LDA": -0.35, "HSE06": -0.57}, "e24_C_per_m2": {"r²SCAN+rVV10": 0.84, "r²SCAN": 0.49, "PBEsol": 0.89, "LDA": 0.93, "HSE06": 0.55}, "d33_pm_per_V": {"r²SCAN+rVV10": -3.2, "r²SCAN": -14.6, "PBEsol": -2.7, "LDA": -3.4, "HSE06": -13.2}, "d31_pm_per_V": {"r²SCAN+rVV10": -11.2, "r²SCAN": -46.3, "PBEsol": -9.6, "LDA": -5.8, "HSE06": -32.7}, "d32_pm_per_V": {"r²SCAN+rVV10": -2.3, "r²SCAN": 0.3, "PBEsol": -2.4, "LDA": -2.7, "HSE06": 8.1}, "d15_pm_per_V": {"r²SCAN+rVV10": -8.7, "r²SCAN": -30.9, "PBEsol": -8.2, "LDA": -5.1, "HSE06": -28.6}, "d24_pm_per_V": {"r²SCAN+rVV10": 10.3, "r²SCAN": 4.2, "PBEsol": 11.6, "LDA": 11.5, "HSE06": 9.4}, "d33f_pm_per_V": {"r²SCAN+rVV10": -6.02, "r²SCAN": -13.25, "PBEsol": -5.49, "LDA": -5.73, "HSE06": -9.76}, "C11_C22_C33_GPa": {"r²SCAN+rVV10": [270, 377, 382], "r²SCAN": [178, 358, 348], "PBEsol": [275, 363, 368], "LDA": [331, 384, 383], "HSE06": [167, 382, 337]}, "C23_C13_C12_GPa": {"r²SCAN+rVV10": [126, 74, 102], "r²SCAN": [110, 23, 71], "PBEsol": [124, 82, 106], "LDA": [130, 101, 128], "HSE06": [130, 11, 103]}, "C44_C55_C66_GPa": {"r²SCAN+rVV10": [82, 58, 107], "r²SCAN": [76, 28, 93], "PBEsol": [77, 57, 103], "LDA": [82, 72, 116], "HSE06": [75, 21, 79]}, "Hill_bulk_and_shear_moduli_GPa": {"r²SCAN+rVV10": [176, 93], "r²SCAN": [117, 69], "PBEsol": [178, 90], "LDA": [200, 100], "HSE06": [127, 62]}, "gap_eV": {"r²SCAN+rVV10": 3.38, "r²SCAN": 3.44, "PBEsol": 3.01, "LDA": 3.04, "HSE06": 5.02}, "lattice_constants_A": {"r²SCAN+rVV10": [5.273, 4.993, 5.04], "r²SCAN": [5.318, 5.004, 5.057], "PBEsol": [5.261, 4.99, 5.033], "LDA": [5.202, 4.952, 4.991], "HSE06": [5.34, 4.997, 5.062]}, "what_explains_them_in_r²SCAN+rVV10": {"volume_per_cation_site_A3": 33.17, "density_g_per_cm3": 7.886, "by_element": {"Ge": {"coordination": 5.7, "bond_A": 1.921, "bader_charge_e": 2.52, "mean_born_charge_e": 4.43, "shift_against_O_pm_per_MV_per_cm": 0.72, "shift_against_O_pm_per_percent_of_strain": -0.59}, "Hf": {"coordination": 6.5, "bond_A": 2.118, "bader_charge_e": 2.73, "mean_born_charge_e": 5.27, "shift_against_O_pm_per_MV_per_cm": 1.04, "shift_against_O_pm_per_percent_of_strain": -1.32}, "Zr": {"coordination": 6.5, "bond_A": 2.133, "bader_charge_e": 2.69, "mean_born_charge_e": 5.34, "shift_against_O_pm_per_MV_per_cm": 1.18, "shift_against_O_pm_per_percent_of_strain": -1.6}, "Ti": {"coordination": 5.7, "bond_A": 1.993, "bader_charge_e": 2.36, "mean_born_charge_e": 5.31, "shift_against_O_pm_per_MV_per_cm": 1.6, "shift_against_O_pm_per_percent_of_strain": -2.04}, "O": {"coordination": 3.2, "bond_A": 2.097, "bader_charge_e": -1.34, "mean_born_charge_e": -2.62}}, "largest_shear_stress_that_the_held_shape_leaves_GPa": 1.5, "anions'_mean_polar_shift_A": 0.227, "effective_polar_frequency_per_cm": 278, "ions'_part_of_the_permittivity_33": {"linear": 26.8, "between fields of ±1 MV/cm": 27.0}, "with_the_ions_clamped": {"e33_C_per_m2": 0.57, "C33_GPa": 449}, "ions'_part_of_e33_C_per_m2": {"linear": -2.79, "between strains of ±0.5%": -2.81}}}, "tetragonal (P4₂/nmc)": {"mean_static_permittivity": {"r²SCAN+rVV10": 49.2, "r²SCAN": 44.9, "PBEsol": 45.7, "LDA": 40.7, "HSE06": 22.6}, "static_permittivity's_principal_values": {"r²SCAN+rVV10": [19.0, 50.2, 78.4], "r²SCAN": [18.1, 52.3, 64.3], "PBEsol": [20.8, 47.2, 69.2], "LDA": [20.5, 48.4, 53.2], "HSE06": [16.8, 24.6, 26.5]}, "mean_optical_permittivity": {"r²SCAN+rVV10": 4.96, "r²SCAN": 4.92, "PBEsol": 5.39, "LDA": 5.42, "HSE06": 4.49}, "gap_eV": {"r²SCAN+rVV10": 3.29, "r²SCAN": 3.4, "PBEsol": 3.09, "LDA": 3.0, "HSE06": 4.86}, "lattice_constants_A": {"r²SCAN+rVV10": [5.217, 5.033, 5.041], "r²SCAN": [5.245, 5.044, 5.053], "PBEsol": [5.205, 5.031, 5.037], "LDA": [5.13, 4.989, 4.999], "HSE06": [5.264, 5.082, 5.056]}, "share_of_Hf_and_Zr_with_eight_bonds_of_those_that_vacancies_allow": {"r²SCAN+rVV10": 0.82, "r²SCAN": 0.57, "PBEsol": 0.61, "LDA": 0.71, "HSE06": 0.21}, "no_value": {"r²SCAN+rVV10": "It's unstable against some strain, so nothing that rests on its stiffness is given."}, "what_explains_them_in_r²SCAN+rVV10": {"volume_per_cation_site_A3": 33.09, "density_g_per_cm3": 7.905, "by_element": {"Ge": {"coordination": 4.0, "bond_A": 1.787, "bader_charge_e": 2.5, "mean_born_charge_e": 3.96, "shift_against_O_pm_per_MV_per_cm": 1.81}, "Hf": {"coordination": 6.4, "bond_A": 2.125, "bader_charge_e": 2.74, "mean_born_charge_e": 5.31, "shift_against_O_pm_per_MV_per_cm": 3.32}, "Zr": {"coordination": 6.4, "bond_A": 2.134, "bader_charge_e": 2.7, "mean_born_charge_e": 5.39, "shift_against_O_pm_per_MV_per_cm": 2.22}, "Ti": {"coordination": 5.4, "bond_A": 1.97, "bader_charge_e": 2.36, "mean_born_charge_e": 5.26, "shift_against_O_pm_per_MV_per_cm": 4.31}, "O": {"coordination": 3.0, "bond_A": 2.082, "bader_charge_e": -1.34, "mean_born_charge_e": -2.63}}, "largest_shear_stress_that_the_held_shape_leaves_GPa": 1.2, "anions'_mean_tetragonal_shift_along_a_b_c_A": [0.33, 0.03, 0.05], "effective_polar_frequency_per_cm": 200, "ions'_part_of_the_permittivity_33": {"linear": 60.8, "between fields of ±1 MV/cm": 67.5}}}, "monoclinic (P2₁/c)": {"mean_static_permittivity": {"r²SCAN+rVV10": 21.1, "r²SCAN": 21.1, "PBEsol": 21.8, "LDA": 20.1, "HSE06": 20.5}, "static_permittivity's_principal_values": {"r²SCAN+rVV10": [16.7, 21.4, 25.2], "r²SCAN": [16.9, 21.8, 24.5], "PBEsol": [17.8, 22.3, 25.2], "LDA": [16.5, 20.7, 23.0], "HSE06": [17.1, 21.6, 23.0]}, "mean_optical_permittivity": {"r²SCAN+rVV10": 4.82, "r²SCAN": 4.79, "PBEsol": 5.25, "LDA": 5.27, "HSE06": 4.45}, "Hill_bulk_and_shear_moduli_GPa": {"r²SCAN+rVV10": [181, 85]}, "gap_eV": {"r²SCAN+rVV10": 3.38, "r²SCAN": 3.37, "PBEsol": 2.98, "LDA": 2.96, "HSE06": 4.72}, "lattice_constants_A": {"r²SCAN+rVV10": [5.309, 5.081, 5.125], "r²SCAN": [5.336, 5.098, 5.129], "PBEsol": [5.291, 5.077, 5.13], "LDA": [5.231, 5.032, 5.098], "HSE06": [5.33, 5.098, 5.118]}, "what_explains_them_in_r²SCAN+rVV10": {"angles_deg": [90.0, 90.0, 98.7], "volume_per_cation_site_A3": 34.17, "density_g_per_cm3": 7.655, "by_element": {"Ge": {"coordination": 5.4, "bond_A": 1.91, "bader_charge_e": 2.51, "mean_born_charge_e": 4.42, "shift_against_O_pm_per_MV_per_cm": 1.04}, "Hf": {"coordination": 6.6, "bond_A": 2.121, "bader_charge_e": 2.72, "mean_born_charge_e": 5.18, "shift_against_O_pm_per_MV_per_cm": 0.6}, "Zr": {"coordination": 6.5, "bond_A": 2.124, "bader_charge_e": 2.68, "mean_born_charge_e": 5.28, "shift_against_O_pm_per_MV_per_cm": 0.63}, "Ti": {"coordination": 5.8, "bond_A": 2.002, "bader_charge_e": 2.36, "mean_born_charge_e": 5.3, "shift_against_O_pm_per_MV_per_cm": 1.21}, "O": {"coordination": 3.2, "bond_A": 2.1, "bader_charge_e": -1.33, "mean_born_charge_e": -2.59}}, "largest_shear_stress_that_the_held_shape_leaves_GPa": 1.2, "effective_polar_frequency_per_cm": 326, "ions'_part_of_the_permittivity_33": {"linear": 18.2, "between fields of ±1 MV/cm": 18.2}}}}, "changes": {"from": "Hf0.5Zr0.5O2, stress-free", "the polar phase's mean static permittivity": {"r²SCAN+rVV10": 5.0, "r²SCAN": 9.1, "PBEsol": 4.6, "LDA": 3.7, "HSE06": 6.8, "methods_agree_on_the_sign": "yes"}, "the polar phase's e33, in C/m²": {"r²SCAN+rVV10": -0.7, "r²SCAN": -2.08, "PBEsol": -0.54, "LDA": -0.54, "HSE06": -1.76, "methods_agree_on_the_sign": "yes"}, "the polar phase's d33 with its plane clamped, in pm/V": {"r²SCAN+rVV10": -2.14, "r²SCAN": -9.77, "PBEsol": -1.67, "LDA": -1.57, "HSE06": -6.44, "methods_agree_on_the_sign": "yes"}, "the tetragonal phase's mean static permittivity": {"r²SCAN+rVV10": -11.0, "r²SCAN": -32.4, "PBEsol": -17.7, "LDA": -5.5, "HSE06": -40.3, "methods_agree_on_the_sign": "yes"}, "the monoclinic phase's mean static permittivity": {"r²SCAN+rVV10": 2.6, "r²SCAN": 2.3, "PBEsol": 2.4, "LDA": 1.6, "HSE06": 2.4, "methods_agree_on_the_sign": "yes"}}, "r²SCAN+rVV10_structure_of_the_polar_phase": {"cell_A": [[10.547, 0.0, 0.0], [0.0, 9.986, 0.0], [0.0, 0.0, 10.079]], "fractional_positions": {"Ge": "0.9691 0.0043 0.9891; 0.4663 0.5013 0.4851", "Hf": "0.9819 0.9893 0.5042; 0.0199 0.7634 0.2485; 0.9918 0.4953 0.4983; 0.0157 0.2573 0.7487; 0.7355 0.7513 0.4967; 0.7364 0.2635 0.5084; 0.5116 0.7420 0.7415; 0.5196 0.7580 0.2481; 0.4803 0.4834 0.0127; 0.5186 0.2641 0.7536; 0.2732 0.9927 0.2471; 0.2386 0.7571 0.0035; 0.2326 0.7626 0.5028; 0.2332 0.2498 0.9992", "Zr": "0.0134 0.7637 0.7591; 0.9842 0.4897 0.9996; 0.0122 0.2514 0.2484; 0.7569 0.9901 0.7490; 0.7661 0.9973 0.2461; 0.7341 0.7468 0.9908; 0.7663 0.4926 0.2566; 0.7295 0.2636 0.0070; 0.4943 0.9954 0.9950; 0.4882 0.9919 0.5034; 0.2662 0.9926 0.7566; 0.2679 0.4941 0.7496; 0.2597 0.4891 0.2516; 0.2369 0.2535 0.4964", "Ti": "0.7797 0.4947 0.7418; 0.5200 0.2581 0.2616", "O": "0.8572 0.8607 0.8742; 0.8834 0.8522 0.6232; 0.8621 0.8546 0.3701; 0.9126 0.8786 0.1175; 0.9293 0.5944 0.8256; 0.8198 0.5875 0.5757; 0.9335 0.5954 0.3269; 0.8206 0.5936 0.0805; 0.8563 0.3603 0.8694; 0.8998 0.3618 0.6229; 0.8623 0.3576 0.3777; 0.8840 0.3551 0.1249; 0.9310 0.0907 0.8288; 0.8199 0.0950 0.5809; 0.9290 0.0922 0.3306; 0.8222 0.0936 0.0681; 0.6072 0.8755 0.8670; 0.6344 0.8795 0.6197; 0.6146 0.8982 0.3698; 0.6503 0.8846 0.1188; 0.6843 0.6383 0.8115; 0.5634 0.6369 0.5627; 0.6830 0.6598 0.3219; 0.5691 0.6516 0.0732; 0.6022 0.3814 0.8957; 0.6660 0.3778 0.6593; 0.5983 0.3952 0.4031; 0.6306 0.3924 0.1442; 0.6721 0.1432 0.8437; 0.5761 0.1522 0.5845; 0.6810 0.1695 0.3259; 0.5703 0.1535 0.0977; 0.3607 0.8556 0.8755; 0.3854 0.8539 0.6253; 0.3664 0.8605 0.3745; 0.4019 0.8603 0.1229; 0.4301 0.5897 0.8335; 0.3226 0.5937 0.5680; 0.4335 0.5928 0.3251; 0.3171 0.5886 0.0789; 0.3585 0.3533 0.8764; 0.4111 0.3769 0.6231; 0.3618 0.3684 0.3829; 0.3878 0.3443 0.1358; 0.4317 0.0941 0.8233; 0.3223 0.0932 0.5768; 0.4354 0.1105 0.3286; 0.3198 0.0857 0.0676; 0.0998 0.9004 0.9000; 0.1335 0.8952 0.6352; 0.1137 0.8951 0.3837; 0.1615 0.8705 0.1457; 0.1820 0.6635 0.8242; 0.0721 0.6579 0.5807; 0.1805 0.6548 0.3326; 0.0704 0.6512 0.0767; 0.1110 0.3930 0.8720; 0.1463 0.3890 0.6224; 0.1102 0.3886 0.3722; 0.1348 0.3810 0.1221; 0.1810 0.1597 0.8208; 0.0686 0.1551 0.5728; 0.1836 0.1571 0.3184; 0.0649 0.1363 0.0680"}}, "notes_on_the_results": {"doubts": ["In HSE06 the polar cell lies 34% of the way from the pure phase to the tetragonal phase, so its piezoelectric constants can be far from an undistorted one's.", "The polar phase's softest strain has a modulus of 57 GPa in r²SCAN+rVV10, 20 GPa in r²SCAN, 56 GPa in PBEsol, 71 GPa in LDA and 18 GPa in HSE06, so the constants d that involve it are uncertain.", "The methods disagree widely on the polar phase's e33, in C/m²: from -3.45 to -1.98.", "In r²SCAN, PBEsol, LDA and HSE06 the tetragonal cell has distorted with the cell's own period, and only 21 to 71% of the Hf and Zr that could have eight bonds keep them. That can halve its permittivity.", "In r²SCAN+rVV10 the tetragonal cell would deform if it were wholly free, so its permittivity is only that of a held cell. The other methods weren't tested for that.", "The methods disagree widely on the tetragonal phase's mean static permittivity: from 22.6 to 49.2.", "The tetragonal phase's atoms moved further after its cell was relaxed, which leaves a stress of 0.5 GPa in LDA."]}, "run_times": ["one phase's search with PET-MAD, and its r²SCAN+rVV10 relaxations in our DFT code, 6 runs (96 atoms): 165 to 759 s each on 8 vCPUs (AMD EPYC, Intel Xeon).", "r²SCAN+rVV10 relaxations and responses to fields and strains, for 3 phases, in our DFT code (96 atoms): 3,030 s on 16 vCPUs (AMD EPYC).", "the phases relaxed again in r²SCAN, in our DFT code, with steps from PET-MAD (96 atoms): 530 s on 8 vCPUs (Intel Xeon).", "r²SCAN relaxations and responses to fields and strains, for 3 phases, in our DFT code (96 atoms): 3,446 s on 16 vCPUs (AMD EPYC).", "the phases relaxed again in PBEsol, in our DFT code, with steps from PET-MAD (96 atoms): 295 s on 8 vCPUs (Intel Xeon).", "PBEsol relaxations and responses to fields and strains, for 3 phases, in our DFT code (96 atoms): 1,292 s on 16 vCPUs (AMD EPYC).", "the phases relaxed again in LDA, in our DFT code, with steps from PET-MAD (96 atoms): 137 s on 8 vCPUs (AMD EPYC).", "LDA relaxations and responses to fields and strains, for 3 phases, in our DFT code (96 atoms): 2,593 s on 16 vCPUs (AMD EPYC).", "HSE06 relaxations and responses to fields and strains, for 3 phases, in our DFT code (96 atoms): 479 s on one H100."]}